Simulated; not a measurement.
{"formula": "FeF2", "space_group": "C2/m", "property": "magnetic ground state among collinear orders", "method": {"name": "r²SCAN+U (U = 2.5 eV on Fe)", "program": "dft", "known_error": "On oxides and halides with a U in our tests, it told rightly whether a magnet has a net moment or is an antiferromagnet in 158 of 184, missed measured ordered moments by 0.3 μB on average, and gave an order to 10 of 11 that really have none. Its competing phases and elements may have used any of our builds. Put on one zero, their energies agreed within 0.13 meV per atom in nine of ten, but about one magnetic run in fifty ended in another state."}, "notes": ["The moments are spins alone, and a site's is that within a sphere whose radius is about 0.4 of its atom's shortest bond.", "A label such as Fe1 counts that element's sites, in the structure's order.", "In our tests on five chlorides and bromides, the gap in r²SCAN with a U was up to 1.5 eV too narrow. We have tested no fluoride, whose gap may be several eV too narrow."], "caution": "Some of these results are doubtful; see the notes after them.", "values": {"magnetic_order": "ferrimagnetic", "kind_of_order_is_decided_in_this_method": true, "net_moment_μB_per_formula_unit": 1.33, "magnetisation_T": 0.41, "site_moments_μB": {"Fe1": -3.44, "Fe2": 3.44, "F2": 0.08}, "list_of_orders": [{"order": "the ground state's order (spins opposed in none of the Fe2–Fe2 pairs at 3.20 Å, all of the Fe1–Fe2 pairs at 3.71 Å and all at 5.26 Å)", "energy_meV_per_magnetic_atom": -12.8}, {"order": "spins opposed in all of the Fe2–Fe2 pairs at 3.20 Å, all of the Fe1–Fe2 pairs at 3.71 Å and none at 5.26 Å", "energy_meV_per_magnetic_atom": -11.3}, {"order": "spins opposed in none of the Fe2–Fe2 pairs at 3.20 Å, half of the Fe1–Fe2 pairs at 3.71 Å and all at 5.26 Å", "energy_meV_per_magnetic_atom": -6.6}, {"order": "parallel spins", "energy_meV_per_magnetic_atom": 0}]}, "measured": ["Measured on FeF2 (amorphous): saturation moment per atom 1.3 μB (film, approximate; saturated at high field, below 21 K, magnetization)."], "structure": {"cell": {"a": 14.701, "b": 3.327, "c": 4.701, "beta": 95.23}, "sites": [["Fe", "2a", 0, 0, 0], ["Fe", "4i", 0.3405, 0, 0.4551], ["F", "4i", 0.0912, 0, 0.3408], ["F", "4i", 0.2378, 0, 0.7141], ["F", "4i", 0.4311, 0, 0.1647]], "relaxed_in": "r²SCAN+U (U = 2.5 eV on Fe)", "starting_structure": "a calculated one from the Alexandria database"}, "ground_state": {"method": "r²SCAN+U", "program": "dft", "energy_above_hull_meV_per_atom": 39}, "notes_on_the_results": {"notes": ["By their coarse meshes of k-points, the list's energies can be several meV off.", "The crystal lies 39 meV per atom above another structure of this formula, a measured one (COD 9007536) in space group P4_2/mnm.", "Spins are parallel out to 3.33 Å, and opposed in all of the Fe1–Fe2 pairs at 3.71 Å and in none of the Fe2–Fe2 pairs at 4.67 Å.", "This is the lowest state found from 14 collinear starts. The list's distances and energies, per Fe, are from rougher runs with fewer k-points, on the structure relaxed from parallel spins. With the full k-points, and relaxed only where that promised a gain, this state lies 12.8 meV per Fe below parallel spins. Relaxing this order promised next to no gain, so its structure is the one to which the parallel start relaxed. The list leaves out further states, from −6.6 up.", "The electrons with a U may settle in several states, and this is the lowest that a search found in this cell."]}}